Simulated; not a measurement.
{"formula": "Cs2Al2O(AsO4)2", "space_group": "P-1", "property": "lattice thermal conductivity", "of": {"temperature_K": 600}, "method": {"name": "the phonons' Boltzmann equation with three-phonon, four-phonon and isotope scattering, and wave-like tunnelling between branches, on forces from r²SCAN", "program": "The DFT code, phono3py 4.13 and FourPhonon 1.3, with our own scripts for the force constants", "known_error": "In our tests near 300 K, some in PBEsol, crystals that were too anharmonic for this method or had imaginary modes came out at 0.3 to 4 times the measured value."}, "notes": ["The crystal is taken as perfectly ordered, and any mixing of its elements on one kind of site, as in a solid solution, would usually lower the conductivity, and greatly if their masses differ widely.", "Wavevectors q are in the reciprocal axes of the conventional cell.", "The remaining notes are on the crystal's structure and ground state.", "The gap in r²SCAN is typically 20 to 30% too narrow, by our tests."], "caution": "Some of these results are doubtful; see the notes after them.", "structure": {"cell": {"a": 5.028, "b": 7.25, "c": 8.212, "alpha": 95.26, "beta": 107.07, "gamma": 108.25}, "sites": [["Cs", "2i", 0.2141, 0.801, 0.6538], ["Al", "2i", 0.1659, 0.2329, 0.9751], ["As", "2i", 0.375, 0.6481, 0.2253], ["O", "1a", 0, 0, 0], ["O", "2i", 0.0431, 0.6805, 0.1926], ["O", "2i", 0.2887, 0.3984, 0.1777], ["O", "2i", 0.4017, 0.2492, 0.5745], ["O", "2i", 0.5075, 0.7516, 0.0736]], "relaxed_in": "r²SCAN", "starting_structure": "a calculated one from the Materials Cloud three-dimensional crystals database, as copied in the data set Massive Atomic Diversity"}, "values": {"conductivity_W_per_m_K": null}, "ground_state": {"method": "r²SCAN", "program": "dft", "energy_above_hull_meV_per_atom": 0, "magnetic_order": "none"}, "notes_on_the_results": {"notes": ["The conductivity isn't settled, since the calculation gives its phonons a mean width of 12.4% of their frequencies, which is too wide for the method, whose limit is 8%. That width may be the method's error, since the crystal has stiff bonds, with phonons up to 1077 cm⁻¹, and where such bonds swing, as in a molecular ion, this method can overstate four-phonon scattering. Without four-phonon scattering, whose calculated rates are unsure once they are so high, the mean width would be 5.2%. The fitted force constants give no imaginary phonon.", "The solution itself came to 0.87 W/(m K), as a mean over directions. That and the figures below may be far off, and count as no values. In our tests, crystals that were too anharmonic mostly came out at 0.4 to 0.9 times their measured conductivities, but CuI at 4 times. The force constants were fitted to the forces in 142 randomly displaced supercells, with Born charges found by perturbation theory with r²SCAN.", "By direction, the solution came to 0.94 W/(m K) along a, 1.03 along b and 0.62 along c, and its principal values are 0.59, 0.92 and 1.10. The lowest lies 4° from the normal to a and b.", "The heat capacity is 2.10 MJ/(m³ K). In displacements as large as classical thermal motion's, the cubic forces are 23% of the harmonic ones. The strongest bonds set that figure, which says little of a loosely held atom. Over all the modes, most of which carry little heat, the phonons' widths are on average 12.4% of their frequencies, and would be 5.2% without four-phonon scattering. Four-phonon collisions make 38% of the scattering of those that carry the heat.", "Half of the heat is carried by phonons below 48 cm⁻¹, and nine tenths below 425, in a spectrum that reaches 1077 and whose widest gap runs from 663 to 843. Half is carried by free paths of over 1.1 nm, in modes that hold 2.8% of the heat capacity. Half is carried by phonons that are faster than 1.8 km/s, and half by those that live longer than 0.97 ps. These medians follow whichever modes still carry the heat, so more scattering can raise them.", "By frequency, in steps of 100 cm⁻¹ from zero, the shares of the heat are 61, 11, 6, 10, 6 and 2%, with 5% above 600. By branch, counted from the lowest at each wavevector, the first 6 carry 19, 19, 12, 2, 2 and 3%, and the other 39 together 43%.", "These are the 8 modes with the largest shares of the heat on this mesh of 539 wavevectors, each with its number of equivalent wavevectors, its frequency, speed and lifetime, and their joint share: branch 3 at q = (1/11, 0, 0), ×2, 27 cm⁻¹, 3.8 km/s, 6.3 ps, 2.3%; branch 1 at q = (0, 0, 1/7), ×2, 11 cm⁻¹, 2.0 km/s, 20 ps, 2.1%; branch 3 at q = (0, 0, 1/7), ×2, 19 cm⁻¹, 3.2 km/s, 7.7 ps, 1.9%; branch 1 at q = (0, 1/7, 0), ×2, 11 cm⁻¹, 1.6 km/s, 22 ps, 1.6%; branch 2 at q = (1/11, 0, 1/7), ×2, 25 cm⁻¹, 3.6 km/s, 5.4 ps, 1.4%; branch 3 at q = (1/11, 0, −1/7), ×2, 32 cm⁻¹, 4.0 km/s, 3.4 ps, 1.4%; branch 2 at q = (1/11, 0, −1/7), ×2, 18 cm⁻¹, 2.4 km/s, 8.1 ps, 1.3%; branch 2 at q = (0, 1/7, 0), ×2, 15 cm⁻¹, 2.0 km/s, 9.4 ps, 1.1%. The modes nearest Γ also stand for the longer waves that the mesh misses, so their shares, and those of the lowest frequencies, depend on the mesh. The four-phonon rates are sampled at random, so the lifetime and share of a mode that is scattered mostly that way can be far off.", "It would be 38% higher without four-phonon scattering, the same with one isotope of each element, and the same by relaxation times, which treat every collision as resisting the flow. Tunnelling between modes gives 55% of it, or 0.48 W/(m K), which is left out of the shares of the heat above. Our own correction for the longest sound waves, which phono3py's mesh samples poorly, gives 5% of the conductivity. In grains of 100 nm, whose walls scatter every phonon, it is 0.84 W/(m K), or 97% as much. That includes 0.48 W/(m K) of tunnelling, which was calculated again with the walls' scattering added to the modes' widths. Of the heat in those grains, tunnelling aside, half is carried below 54 cm⁻¹ and nine tenths below 453, and the lowest three branches carry 47%. With tunnelling, the conductivity within such a grain is 0.91 W/(m K) along a, 1.00 along b and 0.60 along c. Tunnelling isn't calculated again for the mean values without four-phonon scattering and with one isotope of each element, but is held at 0.48 W/(m K).", "By the fitted force constants, the lowest optical mode at Γ is 44 cm⁻¹, moving the atoms mostly along a, with 84% of its kinetic energy on Cs and 12% on O; and the lowest mode of the waves that double the cell, at q = (1/2, 1/2, 1/2), is 24 cm⁻¹, with 57% of its kinetic energy on Cs, 24% on O and 13% on As. Under 40 cm⁻¹ the fit can be off by tens of cm⁻¹, and can hide a weak instability. A mode can be low because its atoms are heavy, so these shares needn't show which atom is held most loosely.", "At 600 K its phonons are strongly damped. Heat then also shifts their frequencies, which is left out, and can change the value by a third or more. The widths and the four-phonon share may be too high, and the conductivity too low, since the crystal has stiff bonds, with phonons up to 1077 cm⁻¹, and where such bonds swing, as in a molecular ion, this method can overstate four-phonon scattering.", "A separate calculation of its harmonic spectrum, by frozen waves, found no imaginary mode at its own wavevectors."]}, "run_times": {"this_property": ["Drawing of randomly displaced supercells: 2 s on 4 vCPUs (AMD EPYC).", "r²SCAN single point, 102 runs: from 6 s (75 atoms, 4 k-points) to 17 s (75 atoms, 6 k-points) on 16 vCPUs (AMD EPYC), summing to 16 min.", "r²SCAN single point, 44 runs: from 12 s (45 atoms, 4 k-points) to 29 s (60 atoms, 4 k-points) on 4 vCPUs (AMD EPYC), summing to 16 min.", "r²SCAN DFPT permittivity and Born charges with their ground state (15 atoms, 45 k-points, further k-points of its own for the field's response): 12 s on 16 vCPUs (AMD EPYC).", "phono3py and FourPhonon, phonon Boltzmann transport with three-phonon scattering and randomly sampled four-phonon processes, after a fit of force constants to given forces (15 atoms, 539 three-phonon q-points): 9.5 min on 16 vCPUs (AMD EPYC).", "Together these used 8.0 vCPU-hours."]}}